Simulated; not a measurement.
{"formula": "LaCu2P2", "space_group": "P-3m1", "property": "electric field gradients and quadrupole couplings", "method": {"name": "r²SCAN", "program": "dft", "known_error": "In our tests on 74 crystals, 83 quadrupole couplings of various elements lay typically 10% from the measured ones, and within 25% four times in five, though small ones can be far off."}, "notes": ["The gradients are for atoms at rest. Vzz is the tensor's principal value of largest size. A coupling is the size of eQVzz/h, for the isotope's tabulated quadrupole moment Q (Stone, IAEA, INDC(NDS)-0833, 2021)."], "caution": "Some of these results are doubtful; see the notes after them.", "structure": {"cell": {"a": 3.978, "c": 6.723}, "sites": [["La", "1a", 0, 0, 0], ["Cu", "2d", "1/3", "2/3", 0.3704], ["P", "2d", "1/3", "2/3", 0.7191]], "relaxed_in": "r²SCAN", "starting_structure": "a calculated one from the Alexandria database"}, "values": {"sites": {"La": {"Vzz_1e21_V_per_m2": -2.7, "asymmetry": 0.0, "isotope": "139La", "quadrupole_coupling_size_MHz": 13.5, "highest_NQR_line_MHz": 2.89}, "Cu": {"Vzz_1e21_V_per_m2": 1.21, "asymmetry": 0.0, "Vzz_axis": "along c (towards a neighbouring P)", "isotope": "63Cu", "quadrupole_coupling_size_MHz": 6.42, "highest_NQR_line_MHz": 3.21}, "P": {"Vzz_1e21_V_per_m2": -1.22, "asymmetry": 0.0}}}, "ground_state": {"method": "r²SCAN", "program": "dft", "energy_above_hull_meV_per_atom": 33, "magnetic_order": "none"}, "notes_on_the_results": {"notes": ["By Löwdin's projections, Cu's d orbitals hold 9.67 electrons, and dxy + dx²−y² − (dxz + dyz)/2 − dz² is +0.03, with z along the axis of Vzz. These counts move charge from anions to cations, so they compare only between sites with like neighbours, and to about 0.03 electron. A positive imbalance makes Vzz more positive, but uneven p orbitals, which aren't counted, often outweigh it.", "At La and P, a coarser mesh of k-points may change the gradient by up to a quarter, or by 0.04 × 10²¹ V/m² where it is small.", "The remaining notes are on the crystal's structure and ground state.", "Another structure of this formula, one from Alexandria in space group I4/mmm, lies 33 meV per atom below the crystal."]}, "run_times": {"this_property": ["r²SCAN single point with electric field gradients (5 atoms, 4,356 k-points): 14 s on 16 vCPUs (Intel Xeon).", "r²SCAN single point with electric field gradients (5 atoms, 2,430 k-points): 35 s on 4 vCPUs (Intel Xeon).", "r²SCAN single point (5 atoms, 1,125 k-points): 24 s on 4 vCPUs (Intel Xeon).", "Together these used 7.7 vCPU-minutes."]}}